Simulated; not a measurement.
{"formula": "Ce5ZrN6", "space_group": "C2/m", "property": "magnetic ground state among collinear orders", "method": {"name": "r²SCAN", "program": "dft", "known_error": "On compounds of Ce, Yb and the actinides in our tests, it told rightly whether a magnet has a net moment or is an antiferromagnet in 29 of 41, and gave moments to 30 of 43 that have no magnetic order. Its competing phases and elements may have used any of our builds. Put on one zero, their energies agreed within 0.13 meV per atom in nine of ten, but about one magnetic run in fifty ended in another state."}, "notes": ["The moments are spins alone, and a site's is that within a sphere whose radius is about 0.4 of its atom's shortest bond.", "A label such as Ce1 counts that element's sites, in the structure's order.", "The polarisation is averaged over about 0.1 eV.", "r²SCAN leaves the 4f electron of trivalent Ce at the Fermi level, which can make an insulator a metal. A partly filled 4f shell has several states in r²SCAN, and a calculation can end in one that is up to 0.1 eV per atom above the lowest.", "r²SCAN can give a metal moments that are too large, or that the real one lacks, and can choose the wrong order.", "The moment on Ce is the spin alone, without the orbital moment, which opposes the spin and is usually larger."], "caution": "Some of these results are doubtful; see the notes after them.", "values": {"magnetic_order": "ferromagnetic", "kind_of_order_is_decided_in_this_method": false, "net_moment_μB_per_formula_unit": 3.35, "magnetisation_T": 0.21, "site_moments_μB": {"Ce1": 0.59, "Ce2": 0.58, "Ce3": 0.52, "N1": -0.03, "N2": -0.04}, "spin_polarisation_at_fermi_level_percent": 57, "list_of_orders": [{"order": "parallel spins", "energy_meV_per_magnetic_atom": 0}, {"order": "spins opposed in none of the Ce2–Ce2 pairs at 3.51 Å, none of the Ce1–Ce3 pairs at 3.52 Å, 1/3 of the Ce1–Ce2 pairs at 3.53 Å, none of the Ce2–Ce3 pairs at 4.98 Å and all of the Ce1–Ce3 pairs at 4.99 Å", "energy_meV_per_magnetic_atom": 1.5}, {"order": "spins opposed in all of the Ce2–Ce2 pairs at 3.51 Å, none of the Ce1–Ce3 pairs at 3.52 Å, 2/3 of the Ce1–Ce2 pairs at 3.53 Å, half of the Ce2–Ce3 pairs at 4.98 Å and half of the Ce1–Ce3 pairs at 4.99 Å", "energy_meV_per_magnetic_atom": 1.9}, {"order": "spins opposed in all of the Ce2–Ce2 pairs at 3.51 Å, half of the Ce1–Ce3 pairs at 3.52 Å, 2/3 of the Ce1–Ce2 pairs at 3.53 Å, all of the Ce2–Ce3 pairs at 4.98 Å and all of the Ce1–Ce3 pairs at 4.99 Å", "energy_meV_per_magnetic_atom": 8.6}]}, "structure": {"cell": {"a": 6.11, "b": 10.575, "c": 6.097, "beta": 109.39}, "sites": [["Ce", "2a", 0, 0, 0], ["Ce", "4g", 0, 0.334, 0], ["Ce", "4h", 0, 0.1667, 0.5], ["Zr", "2d", 0, 0.5, 0.5], ["N", "4i", 0.268, 0, 0.7389], ["N", "8j", 0.2332, 0.3443, 0.7331]], "relaxed_in": "r²SCAN", "starting_structure": "a calculated one from the Alexandria database"}, "ground_state": {"method": "r²SCAN", "program": "dft", "energy_above_hull_meV_per_atom": 16}, "notes_on_the_results": {"notes": ["By their coarse meshes of k-points, the list's energies can be several meV off.", "The magnetic order is undecided, since the lowest states are too close to rank with confidence. One of them has opposed spins and no net moment, and the values are for another. The pairs that N bridges at over 140° are Ce–N–Ce at 4.98 Å (172 to 173°).", "This is the lowest state found from 31 collinear starts. The list's distances and energies, per Ce, are from rougher runs with fewer k-points, on the structure relaxed from parallel spins. With the two compared states relaxed and with the full k-points, the best other state lies 1.4 meV per Ce higher. The list leaves out further states, from +2.0 up."]}}